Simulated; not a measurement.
{"property": "how strain changes a point defect's energies", "host": "bcc Ta", "formula": "Ta", "defect": "Co on a site of Ta", "symbol": "Co_Ta", "method": "Plane-wave PAW DFT, in a supercell of 128 sites with 6×6×6 k-points, Methfessel–Paxton smearing of 0.2 eV and the defect's own symmetry, at 0 K and without vibrations, dispersion or spin–orbit coupling. It started on that site and was rattled and relaxed, and no other site was searched. PBEsol relaxed the atoms to 0.005 eV/Å without strain, and to 0.01 at each strain of the series. r²SCAN and RPBE each moved the atoms again, without strain. Each method has its own lattice and elastic constants, and its cutoff's middle is 390 eV in PBEsol, 570 eV in r²SCAN and 390 eV in RPBE. Each relaxed cell was searched for lower electronic states of that symmetry. A strained one starts from the unstrained structure and magnetic order, so another form may come lower under strain. Dipoles come from the stress less the perfect supercell's, averaged over the defect's own symmetry.", "known_error": "On about 4×4×4 k-points the main method (PBEsol, or RPBE in Fe, Co and Ni) missed 63 measured volumes of solutes and vacancies in elemental metals by just over 25% of their mean size on average, with every clear sign right, which narrowly fails a mark that was set beforehand. It was worst in iron and for both vacancies that were checked, whose contractions came out about twice the measured ones. No compound was checked. The series' departures from straight lines depend on the k-mesh, and are unsure.", "definitions": "Strain and stress are positive in tension. The conventional cell's a lies along x and its b in the plane of x and y, and tensors are listed as xx, yy, zz, yz, xz and xy. The elastic dipole is minus the formation energy's slope in the strain, with the atoms' chemical potentials fixed. The relaxation volume is that energy's slope in the pressure, where 1 Å³ is 6.24 meV/GPa. It's the crystal's change of volume at a fixed number of sites. An atom's listed neighbours are only its nearest, and may leave out bonds that are over about a tenth longer. Under biaxial strain the crystal is a film on the named plane with a free face, and under uniaxial stress a bar along the named direction with free sides, both by linear elasticity.", "notes": [], "host_crystal": {"space_group": "Im-3m", "a_b_c_Å": {"PBEsol": [3.281, 3.281, 3.281], "r²SCAN": [3.304, 3.304, 3.304], "RPBE": [3.339, 3.339, 3.339]}, "volume_per_atom_Å3": {"PBEsol": 17.65, "r²SCAN": 18.04, "RPBE": 18.61}, "bulk_modulus_GPa": {"PBEsol": 206, "r²SCAN": 201, "RPBE": 186}, "elastic_constants_in_PBEsol_GPa": {"C11": 286, "C12": 166, "C44": 77}}, "structure_in_PBEsol": {"point_group_within_0.04_Å": "m-3m", "in_words": "One Co has 8 Ta at 2.77 Å, and lies on a site of Ta, which in the perfect crystal has 8 neighbours at a mean 2.84 Å.", "nearest_atoms_Å": ["Co 0.00 0.00 0.00", "Ta 1.60 1.60 -1.60", "Ta -1.60 -1.60 1.60", "Ta -1.60 -1.60 -1.60", "Ta -1.60 1.60 -1.60", "Ta 1.60 1.60 1.60", "Ta 1.60 -1.60 -1.60", "Ta 1.60 -1.60 1.60", "Ta -1.60 1.60 1.60"]}, "change_in_the_cell's_moment_μB": {"PBEsol": 0.0, "r²SCAN": 0.2, "RPBE": 0.0}, "guest's_moment_μB": {"PBEsol": 0.0, "r²SCAN": 1.4, "RPBE": 0.0}, "Bader_charges_and_volumes_in_PBEsol": "Co -0.85 e and 15.6 Å³", "elastic_dipole_eV": {"PBEsol": [-9.9, -9.9, -9.9, 0.0, 0.0, 0.0], "r²SCAN": [-8.9, -8.9, -8.9, 0.0, 0.0, 0.0], "RPBE": [-9.3, -9.3, -9.3, 0.0, 0.0, 0.0]}, "relaxation_volume_Å3": {"PBEsol": -7.7, "r²SCAN": -7.1, "RPBE": -8.0}, "slopes_of_the_formation_energy": {"meV_per_%_of_biaxial_strain": {"(1 1 0)": {"PBEsol": 96, "r²SCAN": 86, "RPBE": 92}}, "meV_per_%_of_strain_under_uniaxial_stress": {"[1 0 0]": {"PBEsol": 26, "r²SCAN": 22, "RPBE": 23}}}, "agreement_of_the_methods": "Each of the defect's volumes and slopes has 3 methods. Of the 3 that aren't close to zero, they agree on every sign, and their range is a median 11% of the largest size.", "series_in_PBEsol": {"hydrostatic_pressure": {"volume_change_%": [-1.5, 0.0, 1.5], "pressure_GPa": [3.18, 0.0, -3.0], "defect": {"change_in_formation_energy_meV": [-152, 0, 146], "mean_distance_from_Co_to_its_8_nearest_Ta_Å": [2.753, 2.767, 2.781]}}, "biaxial_strain_on_(1 1 0)": {"strain_%": [-2.0, -1.0, 0.0, 1.0, 2.0], "stress_GPa": [-6.45, -3.11, 0.0, 2.81, 5.25], "volume_change_per_unit_strain": 0.96, "defect": {"change_in_formation_energy_meV": [-223, -104, 0, 86, 155], "mean_distance_from_Co_to_its_8_nearest_Ta_Å": [2.747, 2.757, 2.767, 2.776, 2.784]}}, "uniaxial_stress_along_[1 0 0]": {"strain_%": [-1.0, 0.0, 1.0], "stress_GPa": [-1.66, 0.0, 1.61], "volume_change_per_unit_strain": 0.26, "defect": {"change_in_formation_energy_meV": [-28, 0, 25], "mean_distance_from_Co_to_its_8_nearest_Ta_Å": [2.765, 2.767, 2.77]}}}, "run_times": ["PBEsol relaxation, in the DFT code (128 atoms): 159 s on 32 vCPUs (AMD EPYC).", "PBEsol relaxation and search for lower states of the perfect supercell, in the DFT code (128 atoms): 123 s on 32 vCPUs (AMD EPYC).", "PBEsol relaxation and search for lower states, in the DFT code (128 atoms): 342 s on 32 vCPUs (Intel Xeon).", "PBEsol relaxations and searches for lower states under strain of the perfect supercell, in the DFT code, 3 runs (128 atoms): 315 to 1,614 s each on 32 vCPUs (AMD EPYC).", "PBEsol relaxations and searches for lower states under strain, in the DFT code, 3 runs (128 atoms): 950 to 3,112 s each on 32 vCPUs (AMD EPYC, Intel Xeon).", "PBEsol relaxations and searches for lower states under strain, in the DFT code, in which at least one calculation stopped for want of memory (128 atoms): 4,065 s on 32 vCPUs (AMD EPYC).", "r²SCAN relaxation and search for lower states of the perfect supercell, in the DFT code (128 atoms): 367 s on 32 vCPUs (AMD EPYC).", "r²SCAN relaxation and search for lower states, in the DFT code (128 atoms): 407 s on 32 vCPUs (AMD EPYC).", "RPBE relaxation and search for lower states of the perfect supercell, in the DFT code (128 atoms): 116 s on 32 vCPUs (AMD EPYC).", "RPBE relaxation and search for lower states, in the DFT code (128 atoms): 531 s on 32 vCPUs (Intel Xeon)."]}